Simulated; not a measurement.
{"formula": "Pt6Cu5Au", "space_group": "Immm", "property": "relaxed structure and formation energy", "method": {"name": "r²SCAN", "program": "dft", "known_error": "On alloys and other crystals with few anions or none in our tests, it missed measured formation enthalpies by 0.05 eV per atom and volumes by 1.5% on average. Its competing phases and elements may have used any of our builds. Put on one zero, their energies agreed within 0.13 meV per atom in nine of ten, but about one magnetic run in fifty ended in another state."}, "notes": ["A learned potential took the relaxation's first steps, and DFT finished it. No distortion of lower symmetry was looked for, except any that an order of spins or orbitals brings, so the crystal may be unstable against one.", "The values with spin–orbit coupling rest on a further run, with no atom moved. All the others leave it out.", "The hull is built from a list of measured and predicted phases of these elements, in the same method. Most of those were relaxed by a learned potential and then loosely by DFT, which in a few left the potential's cell as it was.", "In our tests the cohesive energies of 22 transition metals missed by 0.4 eV per atom on average, and a compound carries its elements' errors in proportion.", "The states at the Fermi level are averaged over about 0.1 eV.", "A label such as Pt1 counts that element's sites, in the structure's order.", "The formation energy is relative to fcc Pt, fcc Cu and fcc Au.", "Our list of phases has no other structure of this formula, so none was compared."], "structure": {"cell": {"a": 3.91, "b": 7.339, "c": 11.695}, "sites": [["Pt", "4g", 0, 0.2303, 0], ["Pt", "8l", 0, 0.2611, 0.3307], ["Cu", "2b", 0, 0.5, 0.5], ["Cu", "4i", 0, 0, 0.1738], ["Cu", "4j", 0.5, 0, 0.3362], ["Au", "2c", 0.5, 0.5, 0]], "relaxed_in": "r²SCAN", "before_relaxation": {"source": "a calculated one from the Alexandria database", "space_group": "Immm", "cell": {"a": 3.953, "b": 7.454, "c": 11.756}, "sites": [["Pt", "4g", 0, 0.2308, 0], ["Pt", "8l", 0, 0.2611, 0.3306], ["Cu", "2b", 0, 0.5, 0.5], ["Cu", "4i", 0, 0, 0.174], ["Cu", "4j", 0.5, 0, 0.3364], ["Au", "2c", 0.5, 0.5, 0]]}}, "values": {"formation_energy_eV_per_atom": -0.11, "energy_above_hull_meV_per_atom": 52, "cohesive_energy_eV_per_atom": 4.86, "band_gap_eV": 0.0, "states_at_fermi_level_per_eV_per_atom": 0.82, "unenhanced_sommerfeld_coefficient_mJ_per_K2_per_mol_of_atoms": 1.93, "density_g_per_cm3": 16.68, "volume_Å3_per_atom": 13.98, "magnetic_order": "none", "formation_energy_with_spin_orbit_eV_per_atom": -0.103, "band_gap_with_spin_orbit_eV": 0.0, "states_at_fermi_level_with_spin_orbit_per_eV_per_atom": 0.77, "dimensions_of_bonding": 3, "is_polar": false, "nearest_neighbours_Å": {"Pt–Cu": 2.58, "Cu–Au": 2.74}, "neighbours": {"Pt1": "6 Cu (2 at 2.58, 2 at 2.64 and 2 at 2.75 Å), 2 Au at 2.78 Å and 4 Pt at 2.78 Å [cuboctahedron]", "Pt2": "7 Cu at 2.62 to 2.74 Å, 4 Pt (2 at 2.72 and 2 at 2.78 Å) and 1 Au at 2.76 Å [cuboctahedron]", "Cu1": "8 Pt (4 at 2.58 and 4 at 2.64 Å) and 4 Cu at 2.82 Å [cuboctahedron]", "Cu2": "8 Pt (4 at 2.63, 2 at 2.64 and 2 at 2.65 Å) and 4 Cu (2 at 2.73 and 2 at 2.82 Å) [cuboctahedron]", "Cu3": "8 Pt (2 at 2.62, 4 at 2.74 and 2 at 2.75 Å), 2 Cu at 2.73 Å and 2 Au at 2.74 Å [cuboctahedron]", "Au": "4 Cu at 2.74 Å and 8 Pt (4 at 2.76 and 4 at 2.78 Å) [cuboctahedron]"}, "shortest_distances_of_other_pairs_Å": {"Au–Au": 3.91}, "lowest_mixture_of_other_formulas": [{"formula": "PtCu", "space_group": "R-3m", "share_of_atoms": 0.75, "formation_energy_eV_per_atom": -0.184, "structure_is_from": "the Materials Project"}, {"formula": "Pt3Cu", "space_group": "Cmmm", "share_of_atoms": 0.167, "formation_energy_eV_per_atom": -0.141, "structure_is_from": "Alexandria"}, {"formula": "Au", "share_of_atoms": 0.083}], "energy_above_that_mixture_meV_per_atom": 52}, "notes_on_the_results": {"notes": ["No lower state came from starting with parallel or opposed spins."]}, "run_times": {"relaxation_and_ground_state": ["The learned potential PET-MAD, first guess at the structure, which DFT may not use (12 atoms): 20 s on 4 vCPUs (Intel Xeon).", "r²SCAN single point, 10 runs (12 atoms): from 16 s (189 k-points, light settings) to 52 s (540 k-points) on 4 vCPUs (Intel Xeon), summing to 5.4 min.", "r²SCAN single point, 2 runs (spin-polarised, light settings): 15 s (12 atoms, 189 k-points) and 55 s (24 atoms, 144 k-points) on 16 vCPUs (Intel Xeon).", "r²SCAN relaxation, 2 runs (12 atoms): 12 s (288 k-points, 6 steps) and 21 s (540 k-points, 5 steps) on 16 vCPUs (Intel Xeon).", "r²SCAN single point with band energies (12 atoms, 300 k-points, bands at 192 k-points): 19 s on 16 vCPUs (Intel Xeon).", "r²SCAN single point with density of states (12 atoms, 128 k-points, 1,024-point k-mesh for the density of states): 12 s on 16 vCPUs (Intel Xeon).", "r²SCAN+SOC single point with density of states (12 atoms, 128 k-points, 1,024-point k-mesh for the density of states): 53 s on 16 vCPUs (Intel Xeon).", "Together these used 73 vCPU-minutes."]}}